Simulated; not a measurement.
{"property": "adsorption energy", "adsorbate": "SiH2Me2", "adsorbate_name": "dimethylsilane", "adsorbate_formula": "C2H8Si", "surface": "α-cristobalite SiO₂(101) with 4.9 single silanols per nm²", "series": ["Adsorption of the methylsilanes on α-cristobalite SiO₂(101) with 4.9 single silanols per nm², changing the number of methyl groups", "Adsorption of the disubstituted silanes, SiH2X2, on α-cristobalite SiO₂(101) with 4.9 single silanols per nm², changing the group X", "Adsorption of SiH2Me2 on the metals, nitrides and oxides that meet in selective deposition, changing the surface"], "definition": "The energy of the slab with one adsorbate, less those of the relaxed clean slab and the free adsorbate, so that a negative one means binding. It has no zero-point, thermal or spin–orbit term.", "method": "Plane-wave PAW DFT, with a dipole correction and Gaussian smearing of 0.01 eV, extrapolated to none. r²SCAN+rVV10 relaxed the slabs at a cutoff of 570 eV with the Γ point. rev-vdW-DF2, RPBE-D3, HSE06-D3 and ωB97M-V are self-consistent single points on those structures, at 510 eV (570 for ωB97M-V). D3 is the dftd3 library's, with zero damping for RPBE and Becke–Johnson damping for HSE06. The free adsorbate is in a box, at Γ, relaxed from a conformer that the learned potential OrbMol chose. The DFT code's cutoffs are the middle of a smooth edge, and its single points have its search for lower electronic states. The slab's runs have no spin, and that with the adsorbate was tested for a magnetic state.", "slab": "The slab was cut from the bulk crystal, with two sheets of tetrahedra. Its lowest layers are held at the bulk's places, and their cut bonds are capped with H. Its top was annealed with the learned potential PET-MAD-S 1.6, and r²SCAN+rVV10 then chose among several forms. Its cell has 64 O, 32 Si and 16 H, and one adsorbate on one side, which is 0.61 per nm².", "search": "The learned potential PET-MAD with D3 proposed poses from 80 starts and 48 further moves. DFT took a few steps in 10 trials, and went on to relax 4. The search was for the whole molecule, and didn't look for its reactions, whose products may lie much lower. Starts were put in contact, so a barrier may lie between the gas and a structure here.", "known_errors": "Against 14 measured energies of small molecules on hydroxylated silica, r²SCAN+rVV10 failed our check. It missed them by 0.51 eV on average (95% of their mean), mostly binding too strongly, and changes between like cases by 0.30 eV (326%). The other methods' errors in the energies were 83% in rev-vdW-DF2, 78% in RPBE-D3, 101% in HSE06-D3 and 93% in ωB97M-V. All but one of those cases set a powder against the best site of a small patch of glass, which has deep hollows and strained Si. They leave out additions across a Si–O bond, by a rule made after the first results. On quartz, the one crystal, r²SCAN+rVV10's error was 5%. None of those adsorbates had Si. In 76 adsorptions of molecules on silicon and, less often, its oxide and nitride, mostly weak ones, the mean differences from our values corrected to CCSD(T) were 8% (0.05 eV) for r²SCAN+rVV10, 10% for rev-vdW-DF2, 12% for ωB97M-V, 15% for RPBE-D3 and 17% for HSE06-D3. In 70 random cases, two searches that were at least as thorough as this one differed by over 0.05 eV in five (by up to 1.2 eV, or about 50%), and in a sixth only one of them found a minimum with the molecule whole. So a lower structure is missed in a few per cent or more. In 25 cases, 1.3 to 2 times the area moved the energy by 0.02 eV on average (1%), and 0.19 at most. In 27 cases on nine crystalline faces, a slab half as thick again moved it by 0.01 eV on average (1%) and 0.08 at most, but on rutile TiO₂(110) the thickness moved it by up to 0.3 eV (12%).", "adsorption_energy_eV": {"r²SCAN+rVV10": -0.39, "rev-vdW-DF2": -0.35, "RPBE-D3": -0.37, "HSE06-D3": -0.46, "ωB97M-V": -0.4}, "agreement": "The 5 functionals agree on the sign. They span 0.11 eV, or 28% of r²SCAN+rVV10's value.", "in_r²SCAN+rVV10": {"geometry": {"about": "A bond here is a distance within 0.4 Å of the sum of two covalent radii, or 0.3 Å with H.", "binding": "No atom of it is within bonding distance of the surface, and it has no ordinary hydrogen bond.", "pair_that_comes_nearest_to_a_bond_ang": {"adsorbate H to surface H": 1.72}, "height_of_its_lowest_C_over_the_outermost_O_ang": 1.12, "its_most_changed_bonds_free_and_adsorbed_ang": {"Si–H": [[1.489, 1.503], [1.489, 1.486]]}, "largest_move_in_the_slab_but_for_H_ang": {"O": 0.31}, "shortest_distance_to_its_periodic_images_ang": 8.8}, "parts_of_the_energy_eV": {"straining_the_slab": 0.05, "straining_the_adsorbate": 0.02, "joining_the_two_in_those_shapes": -0.46}, "rVV10's_term_within_the_whole_eV": -0.22, "bader_charges_e": {"net_on_the_adsorbate's_atoms": 0.03}, "dipole_of_the_free_adsorbate_debye": 0.83, "shift_of_the_vacuum_level_on_adsorption_eV": -0.05, "structure": {"about": "In Å, from the slab's nearest atom, with z along the outward normal.", "cell_ang": [[12.857, 0.0, 0.0], [-2.052, 12.692, 0.0], [0.0, 0.0, 29.0]], "adsorbate": ["Si -0.47 -2.19 1.72", "H -0.83 -2.21 3.16", "H 0.16 -0.85 1.49", "C 0.79 -3.51 1.34", "H 0.33 -4.50 1.37", "H 1.60 -3.49 2.07", "H 1.23 -3.37 0.35", "C -2.02 -2.31 0.69", "H -1.82 -2.21 -0.38", "H -2.75 -1.55 0.97", "H -2.49 -3.29 0.84"], "nearest_atoms_of_the_slab": ["H 0.00 0.00 0.00", "O 0.00 0.52 -0.82", "O -0.41 -4.03 -1.80", "O -1.63 -0.69 -2.62", "O -2.00 -5.75 -0.45", "O 3.83 -2.71 -0.78", "O -2.99 -4.15 -2.23", "O 2.11 -3.78 -2.49", "O -4.12 -0.83 -1.78", "Si 0.63 -3.19 -2.72", "O 0.71 -1.64 -2.24", "H -5.43 -3.46 -0.34", "Si -0.12 -0.25 -2.24", "Si -1.68 -5.03 -1.88", "H -1.70 -6.66 -0.34", "O -5.74 -2.56 -0.45", "Si -3.10 -0.04 -2.76", "H -4.35 -5.94 -0.44", "Si 3.66 -3.41 -2.24", "H 4.73 -2.68 -0.42", "H 3.48 -0.28 -0.35", "Si -5.40 -1.82 -1.86"]}}, "orbital_levels_from_the_vacuum_eV": {"about": "A thin slab's edges differ from a thick crystal's, and may be those of either face. An empty level within 1.2 eV of the vacuum is left out.", "r²SCAN+rVV10": {"clean_slab_over_the_whole_zone": {"highest_filled": -8.31, "lowest_empty": -1.59}, "free_adsorbate": {"highest_filled": -7.77}, "with_the_adsorbate_on_the_mesh": {"highest_filled": -8.07, "lowest_empty": -1.52, "shares_of_those_on_the_adsorbate": [0.97, 0.07]}}, "HSE06": {"clean_slab_over_the_whole_zone": {"highest_filled": -9.17, "lowest_empty": -1.4}, "free_adsorbate": {"highest_filled": -8.43}, "with_the_adsorbate_on_the_mesh": {"highest_filled": -8.7, "lowest_empty": -1.32, "shares_of_those_on_the_adsorbate": [0.98, 0.11]}}}, "runs_below": "They are those on the slab with its adsorbate, and any that ran out of memory. The references' had like inputs, and are left out with their warnings. The first steps were stopped after six on purpose, which the DFT code can call a failure.", "run_times": ["search for poses with the learned potential PET-MAD-S 1.6.0 and D3 (123 atoms): 1,117 s on 16 vCPUs (AMD EPYC).", "r²SCAN+rVV10 first steps from several poses in the DFT code, 3 runs (123 atoms): 155 to 290 s each on 8 vCPUs (AMD EPYC).", "r²SCAN+rVV10 relaxation, 4 runs (123 atoms): 106 to 225 s each on 8 vCPUs (AMD EPYC).", "r²SCAN+rVV10 single point, 2 runs (123 atoms): 101 to 144 s each on 8 vCPUs (AMD EPYC).", "rev-vdW-DF2 and RPBE single points (123 atoms): 31 s on 8 vCPUs (AMD EPYC).", "HSE06 single point (123 atoms): 14 s on one H200.", "ωB97M-V single point (123 atoms): 18 s on one H200."]}